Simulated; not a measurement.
{"title": "GeH₂ leaving (*Si)₂(*SiH)GeH, with its neighbour's H, on Si₀.₅Ge₀.₅(100)-(2×1), with one H on each dimer atom, at site 3", "sort": "elimination of a divalent product", "process": "chemical etching, by neutral molecules or atoms in a vacuum, with no ions, light or solvent", "equation": "(*Si)₂(*SiH)GeH → the surface without it + GeH₂(g)", "notation": "A star marks an atom that is bound to the rest of the solid, a dot a dangling bond, and (g) one molecule or atom in the gas.", "surface": "Si₀.₅Ge₀.₅(100)-(2×1), with one H on each dimer atom.", "series": [{"series": "A surface atom takes its neighbour's end group and leaves with two (the atom's end groups: H; the atom's bonds to the solid: 3; the group that moves: H)", "what_changes": "the surface and its site", "here": "Si₀.₅Ge₀.₅(100)-(2×1), with one H on each dimer atom; site 3; (*Si)₂(*SiH)GeH"}], "method": {"slab": "The slab was cut from the bulk crystal, with 7 atomic layers and an H-capped back. The lowest 2 layers and their H are held. For this record DFT relaxed all but the 32 held atoms of the slab's 80 (Ge₂₈Si₂₈H₂₄), in a periodic cell of 11.07 by 11.07 Å at 90° (1.22 nm²) that is 25 Å high. The cell's sides and the held atoms' places were set beforehand, with our DFT code, another plane-wave PAW code.", "dft": "Plane-wave PAW DFT in VASP 6.6.1, with a cutoff of 500 eV, a 2×2 mesh of k-points shifted from Γ by 0.5 and 0.5 of a step, Gaussian smearing of 0.01 eV and a dipole correction. Each gas is one molecule in a box, at the same cutoff. The PAW datasets are VASP's Ge_GW, Ge_d, H_GW and Si, whose projectors are applied in real space on slabs. Of an element's two, the one with the d shell as valence is for its atoms in the bonds that the search named, those that leave, those bound to N, O or F before the step, and a gas's. Structures were converged on r²SCAN+rVV10's own forces, to 0.03 eV/Å unless a doubt says otherwise, by our optimiser, in which a learned potential only chooses the next point. Each energy is then a single point from a fresh start, with its total moment held at a whole number. Where a closed shell on a slab had orbitals that polarise easily, or a narrow gap, a start with opposed moments was tried too, and a triplet if that won, if the gap was narrow or, in r²SCAN+rVV10, if one atom had filled and empty levels close together. A molecule with a small gap was tried at other total moments. Other methods began from r²SCAN+rVV10's moments, and on a slab kept an open shell's total. The lowest state is given, and that search can miss a lower one. The values in HSE06-D3(BJ), rev-vdW-DF2 and RPBE are such single points on r²SCAN+rVV10's structures, and not those methods' own minima or saddles. RPBE has no dispersion term, so can put a state that dispersion binds, as it does a large adsorbed molecule, far too high. Short launches in RPBE start each run, seed its spins, and print the charges of r²SCAN+rVV10's orbitals, which they then hold still. Their energies and forces, of which VASP can warn, aren't used. HSE06's exact exchange is on VASP's coarser grid (PRECFOCK = Fast), which by an estimate puts about 1% of such cases off by 0.02 to 0.05 eV, or over 10% of a small value.", "search": "Paths were searched with the potential PET-MAD (PET-MAD-S 1.6, learned from r²SCAN without spin), with D3(BJ) added. From 3 choices of reacting atoms it relaxed 283 poses with the bonds half made, tried to climb from 7 of them to saddles, and drove the bonds from 30 other starts, and found 13 paths, repeats included. The choices were of these sorts: directly; with the two other neighbours drawn together; with the giver drawn towards the vacancy. 3 of the lowest paths were then tried in DFT. The record gives the lowest, preferring those without side reactions. Each saddle has a negative curvature in DFT, and was followed down on both sides. A lower path, or another reaction altogether, may exist. Beside those counts, a second search from 26 new starts, with another learned potential, offered DFT no further path. The lowest product was also sought by a second search, from new starts.", "zero_point_terms": "They are harmonic, from the vibrations of 16 atoms at and around the reacting bonds, with all the others held. DFT's are from central differences of 0.03 Å, which soften the turning of an X–H, so that a free H₂'s or HF's reads up to about 200i cm⁻¹. "}, "known_errors": ["Against seven measured activation energies of eliminations from silanes, halodisilanes and germanes in the gas, r²SCAN+rVV10 with zero-point terms was off by 0.18 eV on average (8%), and missed our mark on the changes between like reactions (0.28 eV off, or about 100% of their mean size). On those molecules ωB97M-V (7%) and CCSD(T) (5%) met our marks. Taking SiF₂, SiCl₂, GeCl₂ or GeBr₂ out of a whole dimer on a perfect (100) terrace needed about twice the energy that their measured desorption temperatures imply (2.1 eV or 93% more, for an assumed prefactor of 10¹⁴ per second), which missed our mark, so a real face probably loses them by another route. These checks, and any counts of repeated searches, are from calculations in our DFT code, another code. The quickest 26 of 28 steps that were searched afresh in both codes had the same sort of outcome, though in one a search found only a part of the path. Their r²SCAN+rVV10 barriers and other energies differed by a mean 0.018 eV (under 2%), and by at most 0.05 eV but for two reaction energies (0.13 and 0.28 eV), whose searches probably found different products. The other 2 weren't compared.", "In a random 44 steps with a whole barrier, a harder search from another seed moved that by a mean 0.04 eV (3%), and lowered no highest saddle by over 0.05 eV, but in two it found only a barrier 0.3 or 0.5 eV (5 or 48%) higher. Of eight with a partial or stray path, it lowered one by 1.05 eV (75% of those barriers' mean). Of 11 with no barrier, it gave a saddle in one. ", "Energies are electronic ones, extrapolated to no smearing, with no zero-point, thermal or entropy terms and no spin–orbit coupling. They hold for this slab and coverage, and the slab's size wasn't varied for this case."], "doubts": ["This takes an atom from a perfect terrace, and leaves its neighbour stranded beside the vacancy. On a real face that neighbour can move away, and atoms at steps and defects can leave first, which weren't calculated.", "The alloy is one random arrangement, with each layer half Ge and every dimer Si–Ge, whereas Ge gathers at a real face.", "Some of these results are doubtful; see the notes after them."], "reacting_bonds": {"mechanism_searched": "The reacting Ge atom takes H from a neighbour to which it's bonded, and parts from all three of its neighbours.", "site_and_mechanism": "directly", "bonds_to_form": ["Ge50–H77"], "bonds_to_break": ["Si53–H77", "Ge50–Si42", "Ge50–Si47", "Ge50–Si53"]}, "outcome": "One saddle was found on the path. After that the new bonds are made, but what leaves had to be dragged off, and fell back when it was let go, so the path's end is no minimum. The path's end lies 4.50 eV above the saddle, so the whole step needs more than its barrier. The step's largest rise is from the surface before the step to the products apart.", "values": [{"quantity": "barrier, for a part of the step", "definition": "The energy of the saddle less that of the surface before the step.", "eV": {"r²SCAN+rVV10": 1.58, "HSE06-D3(BJ)": 1.59, "rev-vdW-DF2": 1.39, "RPBE": 1.43}, "agreement": "The slab's 3 methods with dispersion span 0.20 eV, or 13% of r²SCAN+rVV10's value.", "zero_point_term_to_add_eV": {"r²SCAN+rVV10": -0.07}}, {"quantity": "largest rise, with further reactions", "definition": "Each method's own largest rise from one state to a later one, between the reactants and the products, among the states that it calculated. In r²SCAN+rVV10 it's from the surface before the step to the products apart. It isn't that of the equation as written, since other bonds have changed too (in the surface after the step, Ge45–Si53 and Ge46–Si53 parted).", "eV": {"r²SCAN+rVV10": 5.9, "HSE06-D3(BJ)": 5.97, "rev-vdW-DF2": 4.95, "RPBE": 4.41}, "agreement": "The slab's 3 methods with dispersion span 1.02 eV, or 17% of r²SCAN+rVV10's value.", "zero_point_term_to_add_eV": {"r²SCAN+rVV10": -0.2}}, {"quantity": "reaction energy, with further reactions", "definition": "The energy of the products apart less that of the surface before the step. It's negative where the step releases energy. The surface after is the lowest of 3 relaxed forms. It isn't that of the equation as written, since other bonds have changed too (in the surface after the step, Ge45–Si53 and Ge46–Si53 parted).", "eV": {"r²SCAN+rVV10": 5.9, "HSE06-D3(BJ)": 5.97, "rev-vdW-DF2": 4.95, "RPBE": 4.41}, "agreement": "The slab's 3 methods with dispersion agree on the sign, and span 1.02 eV, or 17% of r²SCAN+rVV10's value. RPBE, without dispersion, has the same sign as r²SCAN+rVV10.", "zero_point_term_to_add_eV": {"r²SCAN+rVV10": -0.2}}, {"quantity": "reaction energy to the lowest product found", "definition": "The same equation's energy, to the lowest product of a separate search over sites and conformers, which a learned potential proposed and DFT relaxed. No path to that product was calculated. This case's series take this value. Its route or site: directly. In it Si42 is bonded to Si37, Si34 and Si49; Si47 is bonded to Ge38, Ge39 and Si55; Si53 is bonded to Ge46 and Ge45.", "eV": {"r²SCAN+rVV10": 6.4, "HSE06-D3(BJ)": 6.45, "rev-vdW-DF2": 5.54, "RPBE": 5.05}, "agreement": "The slab's 3 methods with dispersion agree on the sign, and span 0.91 eV, or 14% of r²SCAN+rVV10's value. RPBE, without dispersion, has the same sign as r²SCAN+rVV10."}], "notes": ["Where two minima follow each other on the path, the saddle between them wasn't located. They can differ in conformation or in bonding.", "No rate is given, since the barrier or the vibrations that were calculated don't support one."], "states": {"about": "All of these are r²SCAN+rVV10's, unless a key names another method. An atom's number is its place in the cell, and a bonded neighbour is any atom within about 1.3 times the sum of the covalent radii, which at a saddle can be a mere contact. Energies count from the surface before the step, with any arriving gas far away. An imaginary wavenumber is from DFT's curvature along a direction that the optimiser's model gave, so its size is roughly a lower limit. Stiff vibrations are the harmonic ones above 1300 cm⁻¹, of the atoms around the reacting bonds alone. A slab's gap and edges are those of the whole thin slab at its k-points, surface states and underside included, so they aren't the material's own. Those points omit Γ, so they can overstate even the slab's gap, and serve only to compare states. Where a molecule has no bound empty level, its LUMO is a state of its box. The dipole is the whole cell's, and is positive where its positive end is on top. Bader's charges are left out where their basins were doubtful, and on a slab with covalent bonds between like atoms, where their signs can mislead. Hirshfeld's are on another scale, and are usually several times smaller. ", "in_order": [{"state": "the surface before the step", "is": "a minimum", "energy_eV": 0.0, "lengths_Å": {"Ge50–H77": 3.29, "Si53–H77": 1.49, "Ge50–Si42": 2.41, "Ge50–Si47": 2.4, "Ge50–Si53": 2.44}, "stiff_vibrations_per_cm": [2062, 2155, 2156, 2161], "bonded_neighbours_Å": {"Si42": "Si37 2.36, Si49 2.36, Si34 2.39, Ge50 2.41", "Si47": "Si55 2.35, Ge38 2.38, Ge50 2.40, Ge39 2.41", "Ge50": "H74 1.54, Si47 2.40, Si42 2.41, Si53 2.44", "Si53": "H77 1.49, Ge46 2.38, Ge45 2.40, Ge50 2.44", "H77": "Si53 1.49"}, "hirshfeld_charges_e": {"Si42": 0.0, "Si47": 0.0, "Ge50": 0.05, "Si53": 0.08, "H77": -0.07}, "gap_eV": {"r²SCAN+rVV10": 1.68, "HSE06-D3(BJ)": 2.07}, "band_edges_from_the_vacuum_eV": {"r²SCAN+rVV10": {"highest_filled": -5.06, "lowest_empty": -3.38}, "HSE06-D3(BJ)": {"highest_filled": -5.26, "lowest_empty": -3.19}}, "dipole_e_Å": 0.01}, {"state": "the path's start", "is": "a minimum", "energy_eV": 0.0, "lengths_Å": {"Ge50–H77": 3.29, "Si53–H77": 1.49, "Ge50–Si42": 2.41, "Ge50–Si47": 2.4, "Ge50–Si53": 2.45}}, {"state": "the saddle", "is": "a saddle", "energy_eV": 1.58, "lengths_Å": {"Ge50–H77": 1.95, "Si53–H77": 1.57, "Ge50–Si42": 2.4, "Ge50–Si47": 2.39, "Ge50–Si53": 3.06}, "angles_deg": {"Si53–H77–Ge50": 120, "Si42–Ge50–H77": 115, "Si47–Ge50–H77": 117, "Si53–Ge50–H77": 26}, "imaginary_wavenumber_per_cm": 356, "stiff_vibrations_per_cm": [1773, 2033, 2156, 2158], "bonded_neighbours_Å": {"Si42": "Si37 2.35, Si49 2.36, Si34 2.40, Ge50 2.40", "Si47": "Si55 2.35, Ge38 2.37, Ge50 2.39, Ge39 2.42", "Ge50": "H74 1.55, H77 1.95, Si47 2.39, Si42 2.40", "Si53": "H77 1.57, Ge46 2.40, Ge45 2.41", "H77": "Si53 1.57, Ge50 1.95"}, "hirshfeld_charges_e": {"Si42": 0.0, "Si47": 0.0, "Ge50": 0.12, "Si53": 0.03, "H77": -0.06}, "gap_eV": {"r²SCAN+rVV10": 1.65, "HSE06-D3(BJ)": 2.05}, "dipole_e_Å": -0.04}, {"state": "intermediate 1", "is": "a minimum", "energy_eV": 1.5, "lengths_Å": {"Ge50–H77": 1.72, "Si53–H77": 1.7, "Ge50–Si42": 2.39, "Ge50–Si47": 2.38, "Ge50–Si53": 3.32}}, {"state": "the path's end", "is": "no minimum, but the point to which the atoms were dragged", "energy_eV": 6.07, "lengths_Å": {"Ge50–H77": 1.6, "Si53–H77": 3.92, "Ge50–Si42": 3.86, "Ge50–Si47": 4.18, "Ge50–Si53": 5.08}}, {"state": "the surface after the step", "is": "a minimum", "stiff_vibrations_per_cm": [2152, 2154], "bonded_neighbours_Å": {"Si42": "Si49 2.37, Si53 2.37, Si34 2.38, Si37 2.39", "Si47": "Si53 2.35, Si55 2.36, Ge39 2.40, Ge38 2.43", "Si53": "Si47 2.35, Si42 2.37"}, "hirshfeld_charges_e": {"Si42": -0.03, "Si47": -0.03, "Si53": 0.05}, "gap_eV": {"r²SCAN+rVV10": 0.6, "HSE06-D3(BJ)": 0.92}, "band_edges_from_the_vacuum_eV": {"r²SCAN+rVV10": {"highest_filled": -5.09, "lowest_empty": -4.49}, "HSE06-D3(BJ)": {"highest_filled": -5.26, "lowest_empty": -4.34}}, "dipole_e_Å": -0.08, "other_bonds_since_the_reactants": "Si42–Si53 and Si47–Si53 formed, and Ge45–Si53 and Ge46–Si53 parted"}, {"state": "the leaving gas", "is": "a molecule of GeH₂", "lengths_Å": {"Ge50–H77": 1.59}, "stiff_vibrations_per_cm": [1906, 1919], "bonded_neighbours_Å": {"Ge50": "H77 1.59, H74 1.59", "H77": "Ge50 1.59"}, "hirshfeld_charges_e": {"Ge50": 0.23, "H77": -0.12}, "homo_lumo_gap_eV": {"r²SCAN+rVV10": 2.44, "HSE06-D3(BJ)": 3.16}}]}, "structures": {"about": "Positions in Å of the reacting groups and the atoms that hold them, with the vacuum along +z. The minima and saddles are r²SCAN+rVV10's. The slab is periodic in its plane, so two bonded atoms may be printed a cell apart.", "the path's start": "Si34 5.54 8.30 12.65; Si37 8.28 5.54 12.37; Ge38 11.05 8.33 12.37; Ge39 8.34 11.06 12.64; Si42 6.99 6.84 13.85; Ge45 9.63 4.24 13.86; Ge46 12.35 6.99 13.94; Si47 9.78 9.61 13.93; Si49 6.07 5.08 15.13; Ge50 8.80 7.79 15.13; Si53 10.52 6.05 15.15; Si55 11.58 10.60 15.08; H74 8.36 8.16 16.56; H77 10.86 5.65 16.54", "the saddle": "Si34 5.54 8.30 12.65; Si37 8.29 5.54 12.37; Ge38 11.05 8.32 12.36; Ge39 8.34 11.06 12.64; Si42 6.98 6.81 13.85; Ge45 9.64 4.26 13.88; Ge46 12.31 6.98 13.95; Si47 9.81 9.62 13.91; Si49 6.06 5.06 15.14; Ge50 8.72 7.87 15.11; Si53 10.86 5.70 15.37; Si55 11.59 10.60 15.09; H74 8.24 8.30 16.52; H77 9.86 6.65 16.12", "the surface after the step": "Si34 5.53 8.31 12.64; Si37 8.36 5.60 12.40; Ge38 10.99 8.24 12.40; Ge39 8.34 11.08 12.61; Si42 7.05 6.96 13.86; Ge45 9.92 4.48 13.86; Ge46 12.08 6.68 13.92; Si47 9.66 9.59 13.93; Si49 6.15 5.15 15.09; Si53 8.94 7.68 15.10; Si55 11.52 10.52 15.04"}, "notes_on_the_results": {"doubts": ["By the surface after the step, Ge45–Si53 and Ge46–Si53 parted too. The equation doesn't show that, and the energies include it."]}, "run_times": ["search for the step's paths with the learned potential PET-MAD and D3(BJ), 2 runs (80 atoms): 2,388 to 4,165 s each on 16 vCPUs (AMD EPYC).", "starts for a second search with the learned potential PET-MAD and D3(BJ), 2 runs (80 atoms): 157 to 216 s each on 8 vCPUs (AMD EPYC).", "searches for saddles and their ends with a learned potential, and not DFT, 2 runs (80 atoms): 62 to 63 s each on one shared H100.", "r²SCAN+rVV10 relaxation in VASP, with the learned potential PET-MAD choosing the steps, 6 runs (77 to 80 atoms): 300 to 572 s each on 32 vCPUs (AMD EPYC, Intel Xeon).", "r²SCAN+rVV10 single point in VASP, after a rough start in RPBE, 11 runs (77 to 80 atoms): 290 to 2,118 s each on 32 vCPUs (AMD EPYC, Intel Xeon).", "r²SCAN+rVV10 search for saddles and their ends in VASP, with the learned potential PET-MAD choosing the steps, 2 runs (80 atoms): 23,244 to 86,647 s each on 32 vCPUs (AMD EPYC, Intel Xeon).", "search for the lowest product with the learned potential PET-MAD and D3(BJ) (80 atoms): 120 s on 16 vCPUs (Intel Xeon).", "first guesses at the step's saddles with the learned potential PET-MAD and D3(BJ) (80 atoms): 130 s on 16 vCPUs (Intel Xeon).", "relaxations with a learned potential, and not DFT (77 atoms): 3 s on one shared H100.", "checks of the proposed structures with the learned potential PET-MAD and D3(BJ) (80 atoms): 17 s on 8 vCPUs (Intel Xeon).", "r²SCAN+rVV10 relaxation of a molecule in VASP, with the learned potential PET-MAD choosing the steps, 2 runs (3 atoms): 84 to 101 s each on 8 vCPUs (AMD EPYC, Intel Xeon).", "r²SCAN+rVV10 single point of a molecule in VASP, after a rough start in RPBE, 2 runs (3 atoms): 152 to 157 s each on 8 vCPUs (AMD EPYC, Intel Xeon).", "rev-vdW-DF2 single point in VASP, after a rough start in RPBE, 4 runs (77 to 80 atoms): 517 to 894 s each on 16 vCPUs (AMD EPYC, Intel Xeon).", "RPBE single point in VASP, after a rough start in RPBE, 4 runs (77 to 80 atoms): 260 to 643 s each on 16 vCPUs (AMD EPYC, Intel Xeon).", "HSE06-D3(BJ) single point in VASP, after a rough start in RPBE, 4 runs (77 to 80 atoms): 1,134 to 19,297 s each on 32 vCPUs (AMD EPYC, Intel Xeon).", "rev-vdW-DF2 single point of a molecule in VASP, after a rough start in RPBE, 2 runs (3 atoms): 103 to 128 s each on 8 vCPUs (AMD EPYC).", "RPBE single point of a molecule in VASP, after a rough start in RPBE, 2 runs (3 atoms): 50 to 70 s each on 8 vCPUs (AMD EPYC, Intel Xeon).", "HSE06-D3(BJ) single point of a molecule in VASP, after a rough start in RPBE, 2 runs (3 atoms): 63 to 80 s each on 8 vCPUs (AMD EPYC, Intel Xeon).", "r²SCAN+rVV10 force constants by finite differences in VASP, 3 runs (77 to 80 atoms): 5,624 to 8,114 s each on 32 vCPUs (AMD EPYC).", "r²SCAN+rVV10 force constants by finite differences in VASP, 2 runs (3 atoms): 444 to 584 s each on 8 vCPUs (AMD EPYC)."]}